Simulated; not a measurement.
{"formula": "VCrIr6", "space_group": "P-6m2", "property": "relaxed structure and formation energy", "method": {"name": "r²SCAN", "program": "dft", "known_error": "On magnetic metals in our tests, it missed measured formation enthalpies by 0.08 eV per atom and volumes by 2% on average. Its competing phases and elements may have used any of our builds. Put on one zero, their energies agreed within 0.13 meV per atom in nine of ten, but about one magnetic run in fifty ended in another state."}, "notes": ["A learned potential took the relaxation's first steps, and DFT finished it. No distortion of lower symmetry was looked for, except any that an order of spins or orbitals brings, so the crystal may be unstable against one.", "The values with spin–orbit coupling rest on a further run, with no atom moved and the spins started along c. All the others leave it out.", "The hull is built from a list of measured and predicted phases of these elements, in the same method. Most of those were relaxed by a learned potential and then loosely by DFT, which in a few left the potential's cell as it was.", "In our tests the cohesive energies of 22 transition metals missed by 0.4 eV per atom on average, and a compound carries its elements' errors in proportion.", "The states at the Fermi level are averaged over about 0.1 eV.", "A label such as Ir1 counts that element's sites, in the structure's order.", "The formation energy is relative to bcc V, antiferromagnetic bcc Cr and fcc Ir.", "Our list of phases has no other structure of this formula, so none was compared.", "r²SCAN puts the magnetic metals Cr, Fe and Co too low in energy beside many of their compounds, so one that has been made can seem unstable, most of all where that element is among its competing phases. In our tests, the formation energies of CoSb, Co₂P, Zr₂Co, HfCo₂, FeGe, FeSi and Cr₃Si lay about 0.1 to 0.2 eV per atom above measured ones, but those of Pt's alloys with Cr or Fe (CrPt₃, FePt, FePt₃ and Fe₃Pt) lay about as far below.", "r²SCAN can give a metal moments that are too large, or that the real one lacks, and can choose the wrong order."], "structure": {"cell": {"a": 5.422, "c": 4.314}, "sites": [["V", "1a", 0, 0, 0], ["Cr", "1d", "1/3", "2/3", 0.5], ["Ir", "3j", 0.4975, 0.5025, 0], ["Ir", "3k", 0.8339, 0.1661, 0.5]], "relaxed_in": "r²SCAN", "before_relaxation": {"source": "a calculated one from the Open Quantum Materials Database", "space_group": "P-6m2", "cell": {"a": 5.444, "c": 4.327}, "sites": [["V", "1a", 0, 0, 0], ["Cr", "1d", "1/3", "2/3", 0.5], ["Ir", "3j", 0.4968, 0.5032, 0], ["Ir", "3k", 0.8342, 0.1658, 0.5]]}}, "values": {"formation_energy_eV_per_atom": -0.376, "energy_above_hull_meV_per_atom": 25, "cohesive_energy_eV_per_atom": 6.74, "band_gap_eV": 0.0, "states_at_fermi_level_per_eV_per_atom": 0.57, "unenhanced_sommerfeld_coefficient_mJ_per_K2_per_mol_of_atoms": 1.35, "density_g_per_cm3": 18.99, "volume_Å3_per_atom": 13.73, "magnetic_order": "antiferromagnetic", "kind_of_order_is_decided_in_this_method": true, "net_moment_μB_per_formula_unit": 0.0, "formation_energy_with_spin_orbit_eV_per_atom": -0.375, "band_gap_with_spin_orbit_eV": 0.0, "states_at_fermi_level_with_spin_orbit_per_eV_per_atom": 0.58, "dimensions_of_bonding": 3, "is_polar": false, "nearest_neighbours_Å": {"Cr–Ir": 2.65, "V–Ir": 2.66}, "neighbours": {"V": "12 Ir (6 at 2.66 and 6 at 2.71 Å) [anticuboctahedron]", "Cr": "12 Ir (6 at 2.65 and 6 at 2.71 Å) [anticuboctahedron]", "Ir1": "2 Cr at 2.65 Å, 8 Ir (6 at 2.67 and 2 at 2.75 Å) and 2 V at 2.71 Å [anticuboctahedron]", "Ir2": "2 V at 2.66 Å, 8 Ir (4 at 2.67, 2 at 2.70 and 2 at 2.72 Å) and 2 Cr at 2.71 Å [anticuboctahedron]"}, "shortest_distances_of_other_pairs_Å": {"V–Cr": 3.8}, "lowest_mixture_of_other_formulas": [{"formula": "CrIr3", "space_group": "Pm-3m", "share_of_atoms": 0.5, "formation_energy_eV_per_atom": -0.249, "structure_is_from": "the Materials Project"}, {"formula": "VIr3", "space_group": "P6_3/mmc", "share_of_atoms": 0.5, "formation_energy_eV_per_atom": -0.554, "structure_is_from": "the Materials Project"}], "energy_above_that_mixture_meV_per_atom": 25}, "notes_on_the_results": {"notes": ["The VIr₃ in the mixture lies 19 meV per atom below a measured form, which is in space group Pm-3m (COD 1538096)."]}, "run_times": {"relaxation_and_ground_state": ["The learned potential PET-OMat, first guess at the structure, which DFT may not use (8 atoms): 11 s on 4 vCPUs (AMD EPYC).", "r²SCAN single point, 7 runs: from 12 s (8 atoms, 576 k-points, light settings) to 43 s (8 atoms, 972 k-points, spin-polarised) on 4 vCPUs, summing to 3.1 min.", "r²SCAN single point, 6 runs (16 atoms, spin-polarised): from 17 s (216 k-points, light settings) to 31 s (288 k-points, light settings) on 16 vCPUs (AMD EPYC), summing to 2.5 min.", "r²SCAN relaxation, 3 runs (spin-polarised): from 12 s (8 atoms, 441 k-points, 5 steps) to 25 s (16 atoms, 245 k-points, 5 steps) on 16 vCPUs (AMD EPYC), summing to 56 s.", "r²SCAN single point, 4 runs (8 atoms, spin-polarised, light settings): from 76 s (441 k-points) to 1.9 min (480 k-points) on 4 vCPUs (AMD EPYC), summing to 6.2 min.", "r²SCAN single point with band energies (16 atoms, 486 k-points, bands at 95 k-points, spin-polarised): 51 s on 16 vCPUs (AMD EPYC).", "r²SCAN single point with density of states (16 atoms, 108 k-points, 864-point k-mesh for the density of states, spin-polarised): 25 s on 16 vCPUs (AMD EPYC).", "r²SCAN+SOC single point with density of states (16 atoms, 108 k-points, 864-point k-mesh for the density of states): 62 s on 16 vCPUs (AMD EPYC).", "Together these used 2.2 vCPU-hours."]}}